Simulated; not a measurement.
{"formula": "Rb3BrF2", "space_group": "Immm", "property": "refractive index and optical absorption", "method": {"name": "r²SCAN+rVV10 by independent particles, moved to HSE06's gap, without excitons, local fields, phonons or spin–orbit coupling", "program": "dft", "known_error": "In our tests on 54 crystals with direct gaps over 1.2 eV, it missed the refractive index measured below the gap by 3% on average, while Abbe numbers were about a quarter too high, and absorption near the edge was often only half the measured."}, "notes": ["The onsets rest on HSE06's gap, which is too narrow in such halides, and leave out excitons, which lower a real edge and so take back part of that error. In our tests on five, that gap lay from 1.5 eV under the measured edge of absorption to 0.3 above it.", "The remaining notes are on the crystal's structure and ground state.", "The gap of a halide in r²SCAN+rVV10 is typically 25 to 35% too narrow, by our tests."], "caution": "Some of these results are doubtful; see the notes after them.", "structure": {"cell": {"a": 4.427, "b": 5.507, "c": 14.106}, "sites": [["Rb", "2a", 0, 0, 0], ["Rb", "4j", 0.5, 0, 0.3007], ["Br", "2c", 0.5, 0.5, 0], ["F", "4i", 0, 0, 0.1898]], "relaxed_in": "r²SCAN+rVV10", "starting_structure": "a calculated one from the Alexandria database"}, "values": {"refractive_index_at_long_wavelengths": 1.52, "electronic_permittivity": 2.3, "refractive_index_at_589_nm": 1.53, "refractive_index_at_589_nm_by_polarisation": {"along a": 1.53, "along b": 1.53, "along c": 1.52}, "birefringence_at_long_wavelengths": 0.008, "birefringence_at_589_nm": 0.009, "abbe_number": 51, "onset_of_direct_absorption_at_1_per_μm_eV": 6.01, "onset_above_band_gap_eV": 0.2, "onset_of_direct_absorption_at_10_per_μm_eV": 6.81, "direct_absorption_at_589_nm_per_μm": 0, "efficiency_of_an_ideal_solar_cell_0.5_μm_thick_by_direct_absorption_percent": 0.0}, "ground_state": {"method": "r²SCAN+rVV10", "program": "dft", "energy_above_hull_meV_per_atom": 27, "magnetic_order": "none"}, "notes_on_the_results": {"notes": ["Every transition is moved up by 0.75 eV, which makes the least direct gap 5.80 eV, as in HSE06. That is also its band gap.", "The transition across r²SCAN+rVV10's least direct gap, at Γ, is allowed: its Kane energy 2|p|²/m is 1.12 eV, as a mean over polarisations (3.4 along a, 0.00 along b and 0.00 along c).", "Some polarisation reaches 1 per μm at 5.83 eV, and at 6.12 eV all of them do, a spread of 0.29 eV. By axis, it is first reached at 5.83 eV along a, 6.08 eV along b and 6.12 eV along c.", "Up to 13 eV, the mean ε₂, smoothed by 0.1 eV, has peaks of 2.3 at 9.0 eV and 2.0 at 10.8 eV.", "Spin–orbit coupling, which is left out, narrows the band gap by 0.09 eV, and may move the onsets by as much."]}, "run_times": {"this_property": ["HSE06 single point with band energies (6 atoms, 48 k-points, bands at 3 k-points): 9 s on 16 vCPUs (Intel Xeon).", "r²SCAN+rVV10 single point with independent-particle optics (6 atoms, 120 k-points, 60-point k-mesh for the optics, 56 bands, k·p interpolation between the k-points): 30 s on 4 vCPUs (Intel Xeon).", "r²SCAN+rVV10 single point with independent-particle optics (6 atoms, 120 k-points, 1 k-point for the optics, 18 empty bands): 18 s on 4 vCPUs (Intel Xeon).", "Together these used 5.6 vCPU-minutes."]}}